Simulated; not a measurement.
{"formula": "K2MnF4", "space_group": "I4/mmm", "property": "lattice thermal conductivity", "of": {"temperature_K": 300}, "method": {"name": "harmonic phonons by finite displacements in r²SCAN+U", "program": "Our DFT code for the forces and phonopy 4.13 for the interpolation, with our own scripts for the force constants and sums", "known_error": "In our tests of r²SCAN, 11 of 136 crystals with a measured structure had an imaginary mode, and in 7 crystals whose lowest mode was at 20i to 73i cm⁻¹, VASP's lay within 9 cm⁻¹ of it."}, "notes": ["Its magnetic state has less symmetry than its space group, as has any distortion that comes with it, which can split modes, and where it makes two kinds of one named point, the softer is listed.", "Wavevectors q are in the reciprocal axes of the conventional cell.", "The remaining notes are on the crystal's structure and ground state.", "In our tests on five chlorides and bromides, the gap in r²SCAN with a U was up to 1.5 eV too narrow. We have tested no fluoride, whose gap may be several eV too narrow.", "r²SCAN+U can choose the wrong magnetic order, or give one to a crystal that really has none."], "caution": "Some of these results are doubtful; see the notes after them.", "values": {"conductivity_W_per_m_K": null}, "structure": {"cell": {"a": 4.176, "c": 13.204}, "sites": [["K", "4e", 0, 0, 0.3546], ["Mn", "2a", 0, 0, 0], ["F", "4c", 0, 0.5, 0], ["F", "4e", 0, 0, 0.1597]], "relaxed_in": "r²SCAN+U (U = 1.7 eV on Mn)", "starting_structure": "a calculated one from the Materials Project"}, "ground_state": {"method": "r²SCAN+U", "program": "our DFT code", "energy_above_hull_meV_per_atom": 1, "magnetic_order": "antiferromagnetic"}, "notes_on_the_results": {"notes": ["No conductivity was calculated, since the Boltzmann equation needs every phonon to be real.", "There are imaginary modes at 2 of the 8 wavevectors that were calculated. The lowest calculated mode is 24i cm⁻¹ at q = (1/2, 1/2, 0). It has 85% of its kinetic energy on F and 15% on K. F moves furthest. So the crystal would probably distort at 0 K, unless zero-point motion prevents it. Heat can make such a structure stable, which harmonic phonons can't show.", "The remaining notes are on the crystal's structure and ground state.", "Learned potentials relaxed some other structures of this formula and put them higher, and DFT didn't calculate them, so one may still be lower."]}, "run_times": {"this_property": ["Our DFT code, r²SCAN+U single point (14 atoms, 48 k-points, spin-polarised): 19 s on 4 vCPUs (AMD EPYC).", "Our DFT code, r²SCAN+U single point, 51 runs (spin-polarised): from 5 s (14 atoms, 48 k-points) to 26 s (28 atoms, 24 k-points) on 16 vCPUs (AMD EPYC), summing to 13 min.", "Our DFT code, PBEsol+U single point, 2 runs (14 atoms, spin-polarised): 8 s (36 k-points) and 19 s (200 k-points) on 4 vCPUs (AMD EPYC).", "Our DFT code, PBEsol+U relaxation (14 atoms, 36 k-points, spin-polarised, 5 steps): 17 s on 4 vCPUs (AMD EPYC).", "Our DFT code, PBEsol+U single point with band energies, 2 runs (14 atoms, 200 k-points, spin-polarised): 8 s (bands at 18 k-points) and 16 s (bands at 77 k-points) on 16 vCPUs (AMD EPYC).", "Our DFT code, PBEsol+U DFPT permittivity and Born charges with their ground state (14 atoms, 36 k-points, further k-points of its own for the field's response, spin-polarised): 16 s on 16 vCPUs (AMD EPYC).", "phonopy, phonon spectrum and thermal properties from given force constants (7 atoms): 2 s on 4 vCPUs (AMD EPYC).", "phonopy, phonon density of states from given force constants (7 atoms): 2 s on 4 vCPUs (AMD EPYC).", "Together these used 3.7 vCPU-hours."]}}